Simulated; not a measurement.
{"formula": "ThMg2", "space_group": "Fd-3m", "property": "electron–phonon coupling and superconductivity", "method": {"name": "Harmonic phonons and their coupling to the electrons by linear response in r²SCAN, without spin–orbit coupling, and then the isotropic Eliashberg equations, with an assumed μ* of 0.13, the conventional value (arXiv:cond-mat/9604124), which we take at the phonons' root mean square energy", "program": "dft", "known_error": "In our tests on 39 superconductors it gave 0.3 to 5.5 times the measured transition temperature, and typically 1.3 times, on 20 its λ was typically 1.5 times the value inferred from experiment, and a few metals that hardly superconduct, or don't, got transitions of up to 12 K."}, "notes": ["The mesh of phonons stands for a supercell 12 Å wide. The electrons' smearing of 0.4 eV, with which the phonons were calculated, can hide a weak charge-density wave. For the sums over the Fermi surface, the phonons and their coupling were interpolated onto a much denser mesh.", "Spin–orbit coupling is left out, which may matter with Th.", "Our own script gets the gap at 0 K, which is Δ and not 2Δ, from the isotropic transition by Mitrović's fit, the coherence length from that gap, and the penetration depth from λ and the plasma energy, as means over directions for a crystal without defects."], "caution": "Some of these results are doubtful; see the notes after them.", "values": {"electron_phonon_coupling_lambda": 0.66, "lambda_by_the_element_that_moves": {"Th": 0.56, "Mg": 0.1}, "three_lowest_branches_share_of_lambda_percent": 54, "most_strongly_coupled_share_of_the_zone_that_gives_half_of_lambda_percent": 44, "superconducting_temperature_K": 1.7, "superconducting_temperature_at_other_mu_star_K": {"0.10": 2.3, "0.16": 1.2}, "superconducting_temperature_anisotropic_K": 1.8, "superconducting_temperature_by_mcmillans_formula_K": 1.8, "superconducting_temperature_by_allen_and_dynes_formula_K": 1.9, "superconducting_gap_meV": 0.26, "gap_spread_percent": 53, "london_penetration_depth_nm": 69, "coherence_length_nm": 200, "sommerfeld_coefficient_with_phonon_enhancement_mJ_per_K2_per_mol_of_formula_units": 9.3, "states_of_both_spins_at_fermi_level_per_eV_per_atom": 0.79, "plasma_energy_eV": 3.7, "root_mean_square_fermi_speed_1e6_m_per_s": 0.41, "coupling_weighted_logarithmic_mean_phonon_energy_meV": 7.1, "coupling_weighted_root_mean_square_phonon_energy_meV": 11, "lambda_times_mean_square_phonon_energy_meV2": 79, "phonon_energy_below_which_half_of_lambda_lies_meV": 6.5, "highest_phonon_energy_meV": 42}, "structure": {"origin_choice": 2, "cell": {"a": 8.556}, "sites": [["Th", "8a", 0.125, 0.125, 0.125], ["Mg", "16d", 0.5, 0.5, 0.5]], "relaxed_in": "r²SCAN", "starting_structure": "a measured one from the Crystallography Open Database"}, "ground_state": {"method": "r²SCAN", "program": "dft", "energy_above_hull_meV_per_atom": 4, "magnetic_order": "none"}, "notes_on_the_results": {"notes": ["The density of states is averaged over much less than 0.1 eV, and a mean over that range differs from it.", "The anisotropic transition temperature is from equations that let the gap vary over the Fermi surface, and follow the density of states away from the Fermi level. At a quarter of that temperature, the middle 90% of the states at the Fermi level have gaps of 0.19 to 0.33 meV, a spread of 53% of their mean.", "With an eighth of the points on the mesh for the Fermi surface, λ comes out 1% higher, and the transition within 0.1 K. The full mesh's density of states is within 3% of the converged one. The phonons' own mesh wasn't refined."]}, "run_times": {"this_property": ["r²SCAN single point, 2 runs (6 atoms): 8 s (4×4×4 k-mesh) and 9 s (8×8×8 k-mesh) on 4 vCPUs (Intel Xeon).", "r²SCAN relaxation (6 atoms, 6×6×6 k-mesh, 2 steps): 9 s on 4 vCPUs (Intel Xeon).", "r²SCAN DFPT electron–phonon coupling with its ground state, Boltzmann resistivity and Eliashberg equations (6 atoms, 6×6×6 k-mesh, 2×2×2 q-mesh, 16×16×16 fine k- and q-mesh): 5.7 min on 16 vCPUs (AMD EPYC).", "Together these used 93 vCPU-minutes."]}}